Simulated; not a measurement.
{"formula": "CaAgTl", "space_group": "P-6m2", "property": "orbital make-up of the electronic states", "method": {"name": "r²SCAN, with Löwdin's projections of the states", "program": "our DFT code", "known_error": "In our tests on 61 crystals, our DFT code and VASP agreed within 0.05 eV on a centre and 1 point on a share nine times in ten, but another choice of orbitals often changes a share by 10 to 60% of itself, and typically moves a centre by 0.1 eV, or by 0.3 for an early metal's d and 0.7 for a metal's p."}, "notes": ["Our DFT code projects the states on free atoms' orbitals, made orthogonal by Löwdin's method, and our own script averages over energy, so counts and shares are approximate.", "A shell's centre is the mean energy of the middle 80% of its filled states, over all its element's atoms, and its marks are the means around their 10% and 90% points. Its count includes its share of the bonds, so a formally empty shell has one too.", "Energies are from the Fermi level, and states are counted down to −12 eV, or −17 for Tl 6s and Tl 6p. A shell may have gaps between its marks, so its centre is a mean and needn't be a level. Weight in a distant band can pull a mark far out, and the centre too.", "Densities of states are of both spins, and are converged to about 5%, except beside narrow peaks and in dips. Those at the Fermi level are averaged over about 0.1 eV, so beside a steep edge they take in its tail.", "The rest of the states lies in shells that aren't named, such as most elements' outer s, or in no orbital, as between the atoms. Most metals' empty p shells aren't projected on, so their neighbours' counts and shares take in part of that weight.", "The empty d shell of Ca is projected on for the shares, and not for the counts.", "The d shell of Ca is wide enough to take in part of the neighbours' states, so its weight at the Fermi level can be too high.", "These states are calculated without spin–orbit coupling, which would split Tl 6p."], "values": {"filled_shells": {"Ag 4d": {"electrons_per_atom": 9.9, "centre_eV": -4.76, "lower_mark_eV": -5.1, "upper_mark_eV": -4.3}, "Tl 6s": {"electrons_per_atom": 1.6, "centre_eV": -6.71, "lower_mark_eV": -8.0, "upper_mark_eV": -2.6}, "Tl 6p": {"electrons_per_atom": 2.9, "centre_eV": -1.68, "lower_mark_eV": -4.9, "upper_mark_eV": -0.3}}, "states_at_the_fermi_level_per_eV_per_atom": 0.45, "mean_states_per_eV_per_atom_in_ranges_from_the_fermi_level": {"−1.5 to 0 eV": 0.47, "−0.3 to 0 eV": 0.52, "0 to 0.3 eV": 0.4, "0 to 1.5 eV": 0.37}, "shares_at_the_fermi_level_percent": {"Tl 6p": 57, "Ca 3d": 29, "Ag 4d": 3, "Tl 6s": 2, "the rest": 8}, "states_at_the_fermi_level_per_eV_per_atom_of_its_element": {"Ca 3d": 0.4, "Ag 4d": 0.047, "Tl 6s": 0.032, "Tl 6p": 0.77}}, "structure": {"cell": {"a": 4.916, "c": 3.593}, "sites": [["Ca", "1a", 0, 0, 0], ["Ag", "1d", "1/3", "2/3", 0.5], ["Tl", "1f", "2/3", "1/3", 0.5]], "relaxed_in": "r²SCAN", "starting_structure": "a calculated one from the Alexandria database"}, "ground_state": {"method": "r²SCAN", "program": "our DFT code", "energy_above_hull_meV_per_atom": 3, "magnetic_order": "none"}, "notes_on_the_results": {"notes": ["Within 1.5 eV of the Fermi level the density of states, per eV and atom and averaged over about 0.1 eV, is highest (0.64) at −0.40 eV. It stays above half of that from −1.23 to +0.33 eV. Within 1.5 eV of the Fermi level it is lowest (0.26) at +0.55 eV."]}, "run_times": {"this_property": ["Our DFT code, r²SCAN single point with density of states, 2 runs (3 atoms, 640 k-points, 4,608-point k-mesh for the density of states): 38 to 45 s each on 4 vCPUs (Intel Xeon).", "Of these, the runs added for the analysis of the shells (methods run: r²SCAN) used 3.0 vCPU-minutes.", "Of these, the runs added for the analysis of the Fermi level (methods run: r²SCAN) used 2.5 vCPU-minutes.", "A calculation may also rest on runs that weren't added for it."]}}